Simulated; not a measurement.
{"formula": "Sr6P3N", "space_group": "R-3", "property": "Bader charges", "method": {"name": "r²SCAN+rVV10, with Bader's analysis of the density", "program": "our DFT code", "known_error": "In our tests on over 100 crystals, our DFT code's and VASP's mean charges of an element differed by 0.01 e in the median, and by about 0.3 e at most, in perchlorates, where our DFT code's match a calculation with all the electrons."}, "notes": ["Sites are numbered by element in the order of the structure's list, and are given only where an element's atoms differ by 0.05 e or more.", "A Bader charge is not an oxidation state: in a salt it's usually smaller, and in an alloy it also counts how the atoms share the space.", "Our own script averages the atoms' charges, and gives any maximum of the density on a bond between two like atoms of a non-metal or metalloid to those atoms.", "The remaining notes are on the crystal's structure and ground state.", "The gap in r²SCAN+rVV10 is typically 20 to 30% too narrow, by our tests."], "values": {"mean_charges_e": {"Sr": 1.39, "P": -2.1, "N": -2.05}, "charges_of_unlike_sites_e": {"N1": -2.02, "N2": -2.08}, "mean_basin_volumes_Å3": {"Sr": 22.6, "P": 50.6, "N": 24.9}}, "structure": {"cell": {"a": 12.554, "c": 13.721}, "sites": [["Sr", "18f", 0.0308, 0.1982, 0.4008], ["Sr", "18f", 0.0307, 0.186, 0.8943], ["P", "18f", 0.0477, 0.2708, 0.1898], ["N", "3a", 0, 0, 0], ["N", "3b", 0, 0, 0.5]], "relaxed_in": "r²SCAN+rVV10", "starting_structure": "a calculated one from the Open Quantum Materials Database"}, "ground_state": {"method": "r²SCAN+rVV10", "program": "our DFT code", "energy_above_hull_meV_per_atom": 55, "magnetic_order": "none"}, "run_times": {"this_property": ["Our DFT code, r²SCAN+rVV10 single point with Bader charges (20 atoms, 81 k-points): 15 s on 16 vCPUs (AMD EPYC)."]}}